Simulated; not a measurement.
{"formula": "Pt3Si", "space_group": "Pnma", "property": "orbital make-up of the electronic states", "method": {"name": "r²SCAN, with Löwdin's projections of the states", "program": "our DFT code", "known_error": "In our tests on 61 crystals, our DFT code and VASP agreed within 0.05 eV on a centre and 1 point on a share nine times in ten, but another choice of orbitals often changes a share by 10 to 60% of itself, and typically moves a centre by 0.1 eV, or by 0.3 for an early metal's d and 0.7 for a metal's p."}, "notes": ["Our DFT code projects the states on free atoms' orbitals, made orthogonal by Löwdin's method, and our own script averages over energy, so counts and shares are approximate.", "A shell's centre is the mean energy of the middle 80% of its filled states, over all its element's atoms, and its marks are the means around their 10% and 90% points. Its count includes its share of the bonds, so a formally empty shell has one too.", "Energies are from the Fermi level, and states are counted down to −12 eV, or −17 for Si 3p. A shell may have gaps between its marks, so its centre is a mean and needn't be a level. Weight in a distant band can pull a mark far out, and the centre too.", "Densities of states are of both spins, and are converged to about 5%, except beside narrow peaks and in dips. Those at the Fermi level are averaged over about 0.1 eV, so beside a steep edge they take in its tail.", "The rest of the states lies in shells that aren't named, such as most elements' outer s, or in no orbital, as between the atoms. Most metals' empty p shells aren't projected on, so their neighbours' counts and shares take in part of that weight.", "These states are calculated without spin–orbit coupling, which would split Pt 5d."], "structure": {"cell": {"a": 5.655, "b": 7.574, "c": 5.541}, "sites": [["Pt", "4c", 0.0042, 0.25, 0.0795], ["Pt", "8d", 0.1806, 0.0482, 0.6866], ["Si", "4c", 0.4126, 0.25, -0.0022]], "relaxed_in": "r²SCAN", "starting_structure": "a calculated one from the Materials Project"}, "values": {"filled_shells": {"Pt 5d": {"electrons_per_atom": 9.0, "centre_eV": -3.76, "lower_mark_eV": -6.4, "upper_mark_eV": -1.2}, "Si 3p": {"electrons_per_atom": 2.7, "centre_eV": -5.84, "lower_mark_eV": -8.0, "upper_mark_eV": -2.2}}, "states_at_the_fermi_level_per_eV_per_atom": 0.23, "mean_states_per_eV_per_atom_in_ranges_from_the_fermi_level": {"−1.5 to 0 eV": 0.7, "−0.3 to 0 eV": 0.26, "0 to 0.3 eV": 0.23, "0 to 1.5 eV": 0.33}, "shares_at_the_fermi_level_percent": {"Pt 5d": 67, "Si 3p": 16, "the rest": 17}, "states_at_the_fermi_level_per_eV_per_atom_of_its_element": {"Pt 5d": 0.2, "Si 3p": 0.15}}, "ground_state": {"method": "r²SCAN", "program": "our DFT code", "energy_above_hull_meV_per_atom": 72, "magnetic_order": "none"}, "notes_on_the_results": {"notes": ["Within 1.5 eV of the Fermi level the density of states, per eV and atom and averaged over about 0.1 eV, is highest (1.17) at −1.30 eV. Within 1.5 eV of the Fermi level it is lowest (0.21) at +0.05 eV."]}, "run_times": {"this_property": ["Our DFT code, r²SCAN single point with density of states (16 atoms, 245 k-points, 1,296-point k-mesh for the density of states): 40 s on 16 vCPUs (AMD EPYC)."]}}